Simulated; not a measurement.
{"formula": "Dy3InN", "space_group": "Pm-3m", "property": "vacancy", "of": {"defect": "Dy vacancy", "charge": 0}, "method": {"name": "r²SCAN supercell, relaxed in a fixed cell", "program": "our DFT code", "known_error": "In 25 pure metals the vacancy's energy was 0.3 eV from the measured one on average and up to 1.1 eV off; no alloy or metallic compound was checked, and of magnetic compounds only two oxides, whose O vacancies were 0.3 and 0.9 eV too high."}, "notes": ["It is in a supercell of 50 atoms that repeats every 10.7 Å.", "Its cell was run without spin, so no moment was looked for.", "The 4f electrons of Dy are held in the core, so their moments are left out, and their number can't change beside a vacancy.", "In the compound the chemical potential of Dy is at most its element's, and wherever it is lower, the vacancy costs less by as much.", "The remaining notes are on the crystal's structure and ground state.", "Dy is calculated as trivalent, with its 4f electrons held in the core, so their moment and levels are left out. Its PAW file is pslibrary's, regenerated with an added f projector that was set by agreement with VASP."], "structure": {"cell": {"a": 4.791}, "sites": [["Dy", "3c", 0, 0.5, 0.5], ["In", "1a", 0, 0, 0], ["N", "1b", 0.5, 0.5, 0.5]], "relaxed_in": "r²SCAN", "starting_structure": "a measured one from the Crystallography Open Database"}, "values": {"formation_energy_with_its_atom_put_in_its_element_eV": 1.88, "the_same_with_no_atom_moved_eV": 2.75, "element_as": "hcp Dy (space group P6_3/mmc, with weak ferromagnetic 5d moments in r²SCAN; another order or stacking of that metal may lie slightly lower)", "change_of_net_moment_without_4f_moments_muB": null}, "ground_state": {"method": "r²SCAN", "program": "our DFT code", "energy_above_hull_meV_per_atom": 0, "magnetic_order_without_4f_moments": "none"}, "notes_on_the_results": {"notes": ["Relaxing moves the nearest atoms: 2 N by 0.13 Å outwards.", "A learned potential (PET-OMat) gave DFT its first guess, and found no other low minimum by pushing the atoms around this vacancy.", "The remaining notes are on the crystal's structure and ground state.", "In r²SCAN the crystal came out without moments, but a metal with much Dy can have a lower state with weak 5d moments, as the element has. The crystal's height above the hull, if any, would then be slightly too high."]}, "run_times": {"this_property": ["The learned potential PET-OMat, relaxations of a supercell with a vacancy (49 atoms, 1 defect position): 15 s on 16 vCPUs (Intel Xeon).", "Our DFT code, r²SCAN relaxation in a fixed cell, 2 runs (18 k-points): 28 s (49 atoms, 4 steps) and 47 s (50 atoms, 5 steps) on 16 vCPUs (Intel Xeon).", "Our DFT code, r²SCAN single point, 3 runs: from 22 s (49 atoms, 18 k-points) to 3.9 min (49 atoms, 150 k-points) on 16 vCPUs (Intel Xeon), summing to 4.7 min.", "Our DFT code, r²SCAN single point (5 atoms, 180 k-points): 10 s on 4 vCPUs (Intel Xeon).", "Together these used 1.7 vCPU-hours.", "Its runs, timed or not, include those on the perfect crystal, but not any shared ones behind its element's energy."]}}